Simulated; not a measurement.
{"material": "amorphous Ca₀.₅Si₀.₅O₁.₂₉N₀.₁₄ on 4H-SiC", "family": "amorphous insulators on GaN and silicon carbide", "design": {"channel": "4H-SiC", "host": "Si", "guest": "Ca", "share": 0.5, "nitrogen": 0.1}, "what": "one cell of amorphous Ca₀.₅Si₀.₅O₁.₂₉N₀.₁₄", "formula": "Ca24N6O63Si24", "method": "Quenched from the melt with the learned potential PET-MAD, which also gave the vibrations, and relaxed with its cell in r²SCAN (our DFT code). The gap with vibrations is from one snapshot, so its difference from the gap at rest is noisy. A gap is at Γ. It passes over one filled level for every 20 anions, and up to as many empty ones that are spread over fewer than ten atoms. The optical permittivity is from r²SCAN in VASP.", "check_against_measurements": {"summary": "Barriers for holes were compared with 18 photoemission values from three groups, mostly of simple oxides on GaN. A change of insulator within one group's values was 0.63 eV off, against 1.03 eV for predicting no change, but among the metal oxides alone it was hardly better than predicting no change. Barriers for electrons failed the same check (1.6 eV off, no better than no change), and oxynitrides, the interface's own dipole and the other properties are unchecked.", "properties": {"barrier for holes": {"bar": "missed, with an error in a change of 0.63 eV, where 0.5 was allowed and predicting no change gives 1.03", "least_change_taken_as_resolved": "0.65 eV"}}, "failed": {"barrier for electrons": "an error in a change of 1.63 eV, against a bar of 0.50 and 1.60 for predicting no change"}}, "known_limit": "Against 12 measured cases on GaN and SiC, ten of this method's conduction edges were within about 0.8 eV, as often high as low. MgO's was about 3 eV too low, and that of an oxide of Al and Ti 1.5 eV too high. So a change in the barrier for electrons between insulators was no better than predicting none.", "caveats": ["By our own rule, a cell is partly crystallised if its cations' strongest Bragg peak is over half a perfect crystal's. Glassy ones have 0.15 to 0.4 of it, and some lie between.", "The hybrid's gaps of these glasses can miss those of real films by about 2 eV either way. Silica's is 9.9 eV against a measured 8.9 (Afanas'ev and Stesmans, 2000), and MgO's barriers on GaN are 2.3 eV for holes and 0.1 for electrons, against a measured 1.2 and 2.8 (Supardan and colleagues, 2019)."], "quench_ps": 13.8, "partly_crystallised": false, "density_g_cm3": 2.527, "optical_permittivity_zz": 2.593, "gap_ev": {"r2scan": 3.847, "hse06": 4.713, "dielectric_dependent_pbe0": 6.639, "dielectric_dependent_pbe0_with_vibrations": 6.299}, "cations": {"Ca": {"anions_around": 5.792, "median_bond_angstrom": 2.389}, "Si": {"anions_around": 4.0, "median_bond_angstrom": 1.65}}, "largest_force_left_ev_angstrom": 0.06, "structure_from_learned_potential": {"lattice_angstrom": [[12.119, 0.0, 0.0], [0.0, 12.119, 0.0], [0.0, 0.0, 12.119]], "sites_fractional": [["O", 0.5574, 0.5542, 0.9796], ["Ca", 0.4268, 0.0058, 0.908], ["O", 0.0781, 0.8494, 0.8893], ["O", 0.7161, 0.8398, 0.0677], ["Ca", 0.4414, 0.4306, 0.1253], ["O", 0.446, 0.6252, 0.181], ["Si", 0.987, 0.7021, 0.1792], ["Si", 0.1408, 0.3469, 0.8186], ["Si", 0.9123, 0.3853, 0.7484], ["O", 0.2838, 0.2317, 0.4898], ["O", 0.4264, 0.6541, 0.8379], ["Ca", 0.2708, 0.2024, 0.0174], ["O", 0.2287, 0.9252, 0.6556], ["Si", 0.2942, 0.8058, 0.6477], ["O", 0.9915, 0.5812, 0.1247], ["O", 0.6948, 0.5169, 0.6284], ["Ca", 0.1269, 0.2799, 0.579], ["Si", 0.9739, 0.827, 0.8097], ["N", 0.5007, 0.6375, 0.6265], ["Si", 0.2486, 0.5019, 0.3979], ["O", 0.9495, 0.4983, 0.379], ["O", 0.413, 0.0236, 0.105], ["O", 0.2975, 0.573, 0.5063], ["O", 0.659, 0.2261, 0.8982], ["O", 0.3533, 0.1259, 0.6738], ["Si", 0.4709, 0.5323, 0.8829], ["O", 0.5945, 0.1295, 0.0924], ["O", 0.5841, 0.0271, 0.827], ["Si", 0.2252, 0.9379, 0.5209], ["O", 0.8274, 0.2994, 0.6924], ["O", 0.2828, 0.3345, 0.1359], ["Si", 0.9319, 0.631, 0.4117], ["O", 0.0883, 0.3434, 0.2858], ["O", 0.2558, 0.0713, 0.8633], ["O", 0.978, 0.6968, 0.7728], ["O", 0.4504, 0.18, 0.2594], ["Si", 0.6182, 0.1656, 0.5623], ["Ca", 0.2653, 0.2507, 0.2931], ["Si", 0.235, 0.1267, 0.7463], ["O", 0.0286, 0.6799, 0.4977], ["O", 0.1131, 0.928, 0.4572], ["Si", 0.0321, 0.3933, 0.3936], ["Ca", 0.9388, 0.1326, 0.7159], ["Ca", 0.1037, 0.5837, 0.6396], ["O", 0.5637, 0.9842, 0.255], ["Ca", 0.4388, 0.2992, 0.778], ["Ca", 0.236, 0.7461, 0.8854], ["Si", 0.303, 0.9467, 0.1334], ["O", 0.4908, 0.154, 0.5113], ["O", 0.9497, 0.9127, 0.7112], ["O", 0.1803, 0.4762, 0.7913], ["N", 0.9367, 0.72, 0.3062], ["Ca", 0.9441, 0.8627, 0.5247], ["O", 0.8208, 0.631, 0.4845], ["O", 0.1413, 0.4455, 0.467], ["Si", 0.6617, 0.1323, 0.8004], ["Ca", 0.1412, 0.7608, 0.3617], ["O", 0.7816, 0.0837, 0.7817], ["O", 0.3221, 0.0224, 0.4786], ["O", 0.4111, 0.8261, 0.7129], ["O", 0.2059, 0.5853, 0.3024], ["Ca", 0.1359, 0.4572, 0.1496], ["Ca", 0.8283, 0.6342, 0.6758], ["O", 0.1075, 0.7679, 0.1762], ["Ca", 0.9778, 0.5845, 0.9392], ["Ca", 0.7238, 0.9057, 0.7701], ["N", 0.2007, 0.5926, 0.9946], ["O", 0.7552, 0.8367, 0.5961], ["O", 0.5458, 0.4704, 0.7818], ["O", 0.1296, 0.1157, 0.6682], ["Si", 0.7114, 0.9266, 0.5044], ["O", 0.8736, 0.4478, 0.8623], ["Si", 0.8146, 0.775, 0.0072], ["O", 0.2019, 0.0347, 0.127], ["Ca", 0.7118, 0.4524, 0.9539], ["Ca", 0.0772, 0.9093, 0.0585], ["N", 0.0269, 0.3036, 0.7649], ["Si", 0.4963, 0.722, 0.7399], ["Si", 0.2419, 0.4851, 0.9235], ["O", 0.4797, 0.6293, 0.4084], ["O", 0.6716, 0.0416, 0.5651], ["Ca", 0.2772, 0.6945, 0.1486], ["O", 0.7868, 0.6469, 0.9847], ["Ca", 0.5928, 0.7031, 0.0722], ["Ca", 0.8083, 0.3866, 0.5304], ["O", 0.2982, 0.8154, 0.5086], ["Ca", 0.6524, 0.6899, 0.4836], ["N", 0.3725, 0.4421, 0.9117], ["Ca", 0.5137, 0.3304, 0.3925], ["O", 0.6285, 0.6931, 0.2688], ["O", 0.1614, 0.3648, 0.9522], ["O", 0.81, 0.9451, 0.4176], ["O", 0.9403, 0.4843, 0.6585], ["Si", 0.4311, 0.5655, 0.521], ["O", 0.4502, 0.2001, 0.9436], ["O", 0.2282, 0.7081, 0.7004], ["Si", 0.5316, 0.6001, 0.2824], ["O", 0.3148, 0.8723, 0.2446], ["O", 0.3375, 0.4154, 0.3549], ["O", 0.9773, 0.3051, 0.4753], ["O", 0.5889, 0.3451, 0.0534], ["Si", 0.3612, 0.1393, 0.5389], ["O", 0.296, 0.859, 0.0286], ["O", 0.6128, 0.7567, 0.7854], ["Ca", 0.4465, 0.9009, 0.374], ["O", 0.6093, 0.8652, 0.4436], ["O", 0.6018, 0.1986, 0.6939], ["Ca", 0.7191, 0.8699, 0.2626], ["O", 0.6721, 0.2585, 0.4881], ["O", 0.2429, 0.2668, 0.7737], ["O", 0.5638, 0.4724, 0.2801], ["Si", 0.5665, 0.5063, 0.6503], ["O", 0.8578, 0.8361, 0.8916], ["Si", 0.5093, 0.0844, 0.1878], ["Si", 0.5703, 0.2263, 0.0019], ["O", 0.9243, 0.7879, 0.0874], ["N", 0.4858, 0.4406, 0.5568]]}, "structure_after_r2scan": {"lattice_angstrom": [[12.227, 0.06, 0.183], [0.06, 12.108, -0.019], [0.183, -0.019, 12.111]], "sites_fractional": [["O", 0.5561, 0.5439, 0.977], ["Ca", 0.4162, 0.0054, 0.9017], ["O", 0.0791, 0.8424, 0.8891], ["O", 0.7135, 0.84, 0.0721], ["Ca", 0.4429, 0.4355, 0.1262], ["O", 0.4576, 0.6295, 0.1865], ["Si", 0.9933, 0.7067, 0.1805], ["Si", 0.1341, 0.3511, 0.8279], ["Si", 0.9123, 0.3835, 0.7453], ["O", 0.2766, 0.236, 0.4924], ["O", 0.4365, 0.6555, 0.8378], ["Ca", 0.2712, 0.2023, 0.024], ["O", 0.2346, 0.9245, 0.6664], ["Si", 0.3022, 0.8057, 0.652], ["O", 0.9967, 0.5879, 0.1198], ["O", 0.6973, 0.5092, 0.6072], ["Ca", 0.1221, 0.2891, 0.5859], ["Si", 0.9749, 0.8246, 0.8125], ["N", 0.5061, 0.6309, 0.6241], ["Si", 0.2518, 0.5074, 0.4003], ["O", 0.9458, 0.4999, 0.3939], ["O", 0.4037, 0.0307, 0.1051], ["O", 0.3004, 0.5715, 0.5115], ["O", 0.6535, 0.2185, 0.8912], ["O", 0.3475, 0.1308, 0.6745], ["Si", 0.4745, 0.5307, 0.8773], ["O", 0.5863, 0.1227, 0.0857], ["O", 0.5788, 0.021, 0.8216], ["Si", 0.2221, 0.9379, 0.5321], ["O", 0.8341, 0.2947, 0.6879], ["O", 0.2881, 0.3394, 0.1364], ["Si", 0.9441, 0.6356, 0.4217], ["O", 0.0906, 0.3553, 0.2828], ["O", 0.2458, 0.0816, 0.866], ["O", 0.9722, 0.6934, 0.7769], ["O", 0.4468, 0.1837, 0.2589], ["Si", 0.6086, 0.1694, 0.5552], ["Ca", 0.2638, 0.259, 0.2956], ["Si", 0.2284, 0.1344, 0.7479], ["O", 0.0466, 0.678, 0.4973], ["O", 0.1107, 0.9257, 0.4729], ["Si", 0.0359, 0.3986, 0.3955], ["Ca", 0.939, 0.1268, 0.7222], ["Ca", 0.1084, 0.5914, 0.6444], ["O", 0.552, 0.9843, 0.2538], ["Ca", 0.4309, 0.302, 0.7615], ["Ca", 0.2392, 0.7433, 0.8922], ["Si", 0.2976, 0.9507, 0.135], ["O", 0.4822, 0.1601, 0.5084], ["O", 0.9504, 0.9084, 0.7134], ["O", 0.1684, 0.482, 0.8015], ["N", 0.9502, 0.7181, 0.3117], ["Ca", 0.9313, 0.8547, 0.5255], ["O", 0.8396, 0.6601, 0.5043], ["O", 0.1431, 0.4495, 0.4663], ["Si", 0.6535, 0.1259, 0.7901], ["Ca", 0.1423, 0.7694, 0.3592], ["O", 0.7735, 0.0796, 0.765], ["O", 0.3151, 0.0247, 0.4839], ["O", 0.4215, 0.8236, 0.7088], ["O", 0.2143, 0.5924, 0.3054], ["Ca", 0.1439, 0.4676, 0.1484], ["Ca", 0.8246, 0.6146, 0.6916], ["O", 0.1126, 0.7706, 0.1706], ["Ca", 0.9628, 0.5793, 0.9398], ["Ca", 0.7259, 0.8989, 0.7743], ["N", 0.2242, 0.5906, 0.0043], ["O", 0.7472, 0.8513, 0.5969], ["O", 0.56, 0.4688, 0.7787], ["O", 0.1269, 0.1187, 0.6697], ["Si", 0.7037, 0.9296, 0.4992], ["O", 0.8528, 0.4602, 0.8435], ["Si", 0.8202, 0.7836, 0.0155], ["O", 0.1952, 0.0368, 0.1308], ["Ca", 0.6907, 0.4173, 0.9227], ["Ca", 0.0783, 0.9133, 0.057], ["N", 0.0181, 0.3038, 0.788], ["Si", 0.5054, 0.7178, 0.7352], ["Si", 0.2476, 0.4847, 0.9227], ["O", 0.4854, 0.6197, 0.4125], ["O", 0.6615, 0.0479, 0.5496], ["Ca", 0.2898, 0.6999, 0.1522], ["O", 0.796, 0.6554, 0.9903], ["Ca", 0.6198, 0.679, 0.0777], ["Ca", 0.8122, 0.3716, 0.5227], ["O", 0.3003, 0.8176, 0.5133], ["Ca", 0.6616, 0.6893, 0.4839], ["N", 0.3741, 0.4404, 0.8895], ["Ca", 0.5115, 0.3293, 0.387], ["O", 0.6397, 0.6837, 0.277], ["O", 0.1674, 0.3654, 0.9581], ["O", 0.8025, 0.9402, 0.409], ["O", 0.953, 0.4754, 0.6532], ["Si", 0.4325, 0.5587, 0.5248], ["O", 0.4445, 0.1942, 0.934], ["O", 0.2383, 0.7074, 0.7071], ["Si", 0.5386, 0.5962, 0.2863], ["O", 0.3114, 0.8771, 0.2461], ["O", 0.3405, 0.4192, 0.3558], ["O", 0.9848, 0.303, 0.472], ["O", 0.576, 0.3356, 0.0463], ["Si", 0.3535, 0.1429, 0.5388], ["O", 0.2953, 0.8652, 0.0279], ["O", 0.6251, 0.7429, 0.7729], ["Ca", 0.4403, 0.9006, 0.3778], ["O", 0.6043, 0.8632, 0.4424], ["O", 0.5944, 0.1983, 0.689], ["Ca", 0.7067, 0.8739, 0.2618], ["O", 0.6655, 0.2626, 0.483], ["O", 0.2336, 0.2753, 0.7672], ["O", 0.5678, 0.4675, 0.2739], ["Si", 0.5714, 0.4996, 0.6439], ["O", 0.8624, 0.8446, 0.8996], ["Si", 0.5009, 0.0846, 0.1858], ["Si", 0.5597, 0.217, 0.9946], ["O", 0.924, 0.7972, 0.0985], ["N", 0.4818, 0.4322, 0.5637]]}, "run_times": ["r²SCAN and HSE06 on the channel's crystal in our DFT code (8 atoms): 8 s on 16 vCPUs (Intel Xeon).", "melt, quench and vibrations of the glass with PET-MAD, 6 runs (117 atoms): 1,883 to 2,246 s each on 4 vCPUs (AMD EPYC).", "r²SCAN relaxation of the glass in our DFT code, 6 runs (117 atoms): 267 to 986 s each on 16 vCPUs (Intel Xeon).", "levels of the glass in our DFT code, once with HSE06 and twice with dielectric-dependent PBE0, 6 runs (117 atoms): 389 to 621 s each on 16 vCPUs (Intel Xeon).", "melt and quench of the insulator on the channel with PET-MAD, 10 runs (291 atoms): 505 to 1,709 s each on 16 vCPUs (AMD EPYC, Intel Xeon).", "r²SCAN relaxation of the stack in our DFT code, 10 runs (387 atoms): 194 to 575 s each on 16 vCPUs (Intel Xeon)."]}